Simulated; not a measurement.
{"formula": "FeTiF6", "space_group": "P-1", "property": "band gap", "method": {"name": "HSE06, without phonons or spin–orbit coupling", "program": "dft", "known_error": "In our tests on 44 magnetic insulators of 3d metals, HSE06 missed the measured gap, mostly an edge of absorption, by 0.7 eV on average, and was usually too wide."}, "notes": ["Whether the gap is direct is judged in the zone of the magnetic cell, which is twice as large as the crystal's primitive cell and folds its bands.", "The remaining notes are on the crystal's structure and ground state.", "r²SCAN+U can choose the wrong magnetic order, or give one to a crystal that really has none.", "With a U, an order of the d orbitals can distort a crystal far more than it really does."], "values": {"band_gap_eV": 2.21, "gap_type": "indirect, but nearly direct", "least_direct_gap_eV": 2.23, "sizes_of_the_largest_moments_within_atomic_spheres_μB": {"Fe": 3.48}}, "structure": {"cell": {"a": 5.184, "b": 5.191, "c": 5.481, "alpha": 90.61, "beta": 118.04, "gamma": 119.42}, "sites": [["Fe", "1a", 0, 0, 0], ["Ti", "1g", 0, 0.5, 0.5], ["F", "2i", 0.1026, 0.8451, 0.7399], ["F", "2i", 0.1081, 0.7374, 0.267], ["F", "2i", 0.471, 0.6286, 0.7366]], "relaxed_in": "r²SCAN+U (U = 2.5 eV on Fe and 1.4 eV on Ti)", "starting_structure": "a calculated one, made by putting other elements into a structure from the Materials Project or the Crystallography Open Database and relaxing it with the learned potential PET-OMat"}, "ground_state": {"method": "r²SCAN+U", "program": "dft", "energy_above_hull_meV_per_atom": 0, "band_gap_eV": 1.56, "magnetic_order": "antiferromagnetic"}, "notes_on_the_results": {"notes": ["The remaining notes are on the crystal's structure and ground state.", "The crystal's relaxation began in space group R-3 with 8 atoms in the primitive cell, and didn't keep that symmetry."]}, "run_times": {"this_property": ["HSE06 single point (16 atoms, 32 k-points, spin-polarised): 46 s on 16 vCPUs (AMD EPYC)."]}}